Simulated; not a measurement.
{"formula": "LiHfPtIn", "space_group": "F-43m", "property": "spin–orbit splittings at the band edges", "method": {"name": "r²SCAN with spin–orbit coupling", "program": "dft", "known_error": "In our tests on 11 semiconductors with no atom heavier than tellurium, r²SCAN's split-off energies were typically 5% under the measured ones (in Carrier and Wei, arXiv:cond-mat/0403409), while its gaps are usually too narrow, and its spin splittings have had only one test against measurement (Sakano et al., arXiv:1205.3005)."}, "notes": ["The bands, and so the gap, were made self-consistent with spin–orbit coupling, with no atom moved.", "Coordinates of k are in the reciprocal axes of the conventional cell.", "The remaining notes are on the crystal's structure and ground state.", "In an intermetallic compound, boride, carbide or silicide of a transition metal, the gap in r²SCAN can be too wide as well as too narrow."], "structure": {"cell": {"a": 6.471}, "sites": [["Li", "4a", 0, 0, 0], ["Hf", "4c", 0.25, 0.25, 0.25], ["Pt", "4b", 0.5, 0.5, 0.5], ["In", "4d", 0.75, 0.75, 0.75]], "relaxed_in": "r²SCAN", "starting_structure": "a calculated one from the Open Quantum Materials Database"}, "values": {"r²SCAN_gap_without_the_coupling_eV": 1.21, "r²SCAN_gap_with_the_coupling_eV": 1.2, "valence_top_at": "near k = (0.31, 0.31, 0)", "conduction_bottom_at": "near k = (1, 0.03, 0)", "valence_spin_splitting_meV": 110, "conduction_spin_splitting_meV": 11, "conduction_spin_splitting_coefficient_α_eV_Å": 0.2}, "ground_state": {"method": "r²SCAN", "program": "dft", "energy_above_hull_meV_per_atom": 0, "magnetic_order": "none"}, "notes_on_the_results": {"notes": ["Without the coupling, neither edge is a threefold level that lies clear of the other bands, so no split-off energy is given.", "Spins at the valence edge: the band's two branches lie 107 meV apart. The edge is a valley away from the k-points at which time reversal makes them meet, so it has no linear coefficient.", "Spins at the conduction edge: the band's two branches lie 11 meV apart. The edge lies 0.027 Å⁻¹ from X, where time reversal makes them meet, and 2.4 meV lower than the band there. Near X they part by 2αk, with a linear coefficient α of 0.20 eV Å across [1 0 0] and next to nothing along it. The spins turn the opposite way to k as k goes round the point, in Dresselhaus's pattern. Their component along any one axis makes up at most 50% of their squared length, with each direction of k weighted by its splitting squared. The points that are equivalent to it, or nearly, have other axes, and over them all the share is 33%. Rashba's pattern makes up 0% of the spins' squared length, with the same weights."]}, "run_times": {"this_property": ["r²SCAN+SOC single point with band energies (4 atoms, 5×5×5 k-mesh, with a search for the band edges over many further k-points): 7 s on 4 vCPUs (AMD EPYC)."]}}